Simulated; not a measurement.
{"formula": "NiPdO3", "space_group": "R-3", "property": "lattice thermal conductivity", "of": {"temperature_K": 300}, "method": {"name": "the phonons' Boltzmann equation with three-phonon, four-phonon and isotope scattering but none by spins, and wave-like tunnelling between branches, on forces from r²SCAN+U", "program": "The DFT code, phono3py 4.13 and FourPhonon 1.3, with our own scripts for the force constants", "known_error": "In our test of r²SCAN near 300 K on 44 crystals that are bonded in three dimensions, it lay typically 13% above single crystals' measured values and 50% above polycrystals', and one in ten was off by a factor of 2. None of those was a metal or a magnet, or held hydrogen."}, "notes": ["Ni and Pd are ordered here on sites with like surroundings, over which a real sample may mix them at random. The conductivity is the ordered model's. Scattering by disorder is left out, so the disordered alloy's may be several times lower, above all where it mixes unlike masses.", "The conductivity is a mean over directions, for the perfect lattice as it is at 0 K, whether or not that survives to this temperature.", "The force constants were fitted to the forces in 142 randomly displaced supercells, with Born charges found by perturbation theory with PBEsol+U, on the crystal as relaxed in that, with a U of 6.2 eV on Ni.", "The forces are those of the antiferromagnetic state that was calculated, at 0 K. Heat that the spins carry is left out, and so is their scattering of phonons. That scattering would lower the lattice's part, above all where the spins are disordered. In our test at 300 K, MnF₂, MnO and MnTe, and NiO and Fe₂O₃ with a U, came out at 0.7 to 1.4 times their measured conductivities, but Cr₂O₃ at 3.4 times.", "The strongest bonds set the cubic forces' share, which says little of a loosely held atom.", "The carriers' medians are weighted by the heat that each mode carries, and that of the free path needn't be the product of the other two. These medians follow whichever modes still carry the heat, so more scattering can raise them.", "Branches are counted from the lowest at each wavevector.", "The phonons' mesh has 1,089 wavevectors, and a listed mode's share of the heat is that of all its equivalent wavevectors together. The modes nearest Γ also stand for the longer waves that the mesh misses, so their shares, and those of the lowest frequencies, depend on the mesh.", "Tunnelling between branches is in the conductivity, and is left out of the shares of the heat and of the medians.", "The grains' walls are taken to scatter every phonon. The values by axis within one grain include tunnelling.", "The heat capacity and the diffusivity too are the vibrations' alone.", "Wavevectors q are in the reciprocal axes of the conventional cell.", "The remaining notes are on the crystal's structure and ground state.", "In our tests on oxides of divalent Mn or Ni, the gap in r²SCAN with a U was mostly too narrow, by up to 1.8 eV.", "r²SCAN+U can choose the wrong magnetic order, or give one to a crystal that really has none."], "structure": {"cell": {"a": 5.096, "c": 13.755}, "sites": [["Ni", "6c", 0, 0, 0.1434], ["Pd", "6c", 0, 0, 0.3429], ["O", "18f", 0.0071, 0.3076, 0.2507]], "relaxed_in": "r²SCAN+U (U = 2.4 eV on Ni)", "starting_structure": "a guess, made by putting other elements into another crystal's structure, and relaxing or resizing it with learned potentials"}, "values": {"conductivity_W_per_m_K": 25, "conductivity_by_axis_W_per_m_K": {"a": 28, "b": 28, "c": 20}, "isotopically_pure_conductivity_W_per_m_K": 26, "conductivity_in_100_nm_grains_W_per_m_K": 12, "conductivity_by_axis_within_one_100_nm_grain_W_per_m_K": {"a": 14, "b": 14, "c": 9.9}, "frequency_below_which_heat_is_carried_in_100_nm_grains_cm-1": {"50%": 112, "90%": 215}, "percent_of_heat_by_the_lowest_three_branches_in_100_nm_grains": 80, "lattice_thermal_diffusivity_mm2_per_s": 8.5, "isochoric_heat_capacity_MJ_per_m3_K": 2.98, "heat_carriers": {"median_free_path_nm": 110, "median_speed_km_per_s": 3.5, "median_lifetime_ps": 25, "percent_of_heat_capacity_that_carries_half_the_heat": 1.1}, "frequency_below_which_heat_is_carried_cm-1": {"50%": 88, "90%": 166}, "percent_of_heat_by_frequency_cm-1": {"0 to 50": 27, "50 to 75": 13, "75 to 100": 22, "100 to 125": 15, "125 to 150": 10, "150 to 175": 4, "175 to 200": 2, "200 to 225": 3, "over 225": 4}, "percent_of_heat_by_branch": {"1": 29, "2": 29, "3": 31, "4": 2, "5": 1, "6": 2, "7 to 30": 6}, "modes_that_carry_the_most_heat": [{"branch": 3, "at": "q = (1/11, 0, 0)", "equivalent_wavevectors": 6, "frequency_cm-1": 47, "speed_km_per_s": 6.8, "lifetime_ps": 110, "percent_of_heat": 7.6}, {"branch": 2, "at": "q = (1/11, 0, 0)", "equivalent_wavevectors": 6, "frequency_cm-1": 28, "speed_km_per_s": 4.0, "lifetime_ps": 130, "percent_of_heat": 2.9}, {"branch": 3, "at": "q = (1/11, 1/11, 0)", "equivalent_wavevectors": 6, "frequency_cm-1": 81, "speed_km_per_s": 6.7, "lifetime_ps": 51, "percent_of_heat": 2.7}, {"branch": 3, "at": "q = (0, 0, 1/3)", "equivalent_wavevectors": 2, "frequency_cm-1": 50, "speed_km_per_s": 6.0, "lifetime_ps": 110, "percent_of_heat": 2.6}, {"branch": 1, "at": "q = (0, 1/11, 1/3)", "equivalent_wavevectors": 6, "frequency_cm-1": 34, "speed_km_per_s": 3.2, "lifetime_ps": 150, "percent_of_heat": 2.4}, {"branch": 1, "at": "q = (1/11, 0, 1/3)", "equivalent_wavevectors": 6, "frequency_cm-1": 34, "speed_km_per_s": 3.3, "lifetime_ps": 140, "percent_of_heat": 2.1}, {"branch": 3, "at": "q = (2/11, 0, 0)", "equivalent_wavevectors": 6, "frequency_cm-1": 93, "speed_km_per_s": 6.5, "lifetime_ps": 45, "percent_of_heat": 2.1}, {"branch": 2, "at": "q = (0, 1/11, 1/3)", "equivalent_wavevectors": 6, "frequency_cm-1": 39, "speed_km_per_s": 3.9, "lifetime_ps": 77, "percent_of_heat": 1.7}], "heat_capacity_weighted_anharmonic_linewidth_percent_of_frequency": 0.8, "cubic_forces_at_classical_thermal_displacements_percent_of_harmonic": 13, "four_phonon_percent_of_heat_carrying_phonons_scattering": 3, "tunnelling_percent_of_conductivity": 1}, "ground_state": {"method": "r²SCAN+U", "program": "dft", "energy_above_hull_meV_per_atom": 0, "magnetic_order": "antiferromagnetic"}, "notes_on_the_results": {"notes": ["The conductivity would be 4% higher without four-phonon scattering, and unchanged in the relaxation-time approximation.", "Our own correction for the longest sound waves, which phono3py's mesh samples poorly, gives 11% of the conductivity.", "By the fitted force constants, the lowest optical mode at Γ is 188 cm⁻¹, moving the atoms mostly along c, with 76% of its kinetic energy on Ni and 21% on Pd; and the lowest mode of the waves that double the cell, at q = (0, 0, 3/2), is 106 cm⁻¹, moving the atoms mostly perpendicular to c, with 72% of its kinetic energy on Pd and 21% on O. A mode can be low because its atoms are heavy, so these shares needn't show which atom is held most loosely.", "A separate calculation of its harmonic spectrum, by frozen waves, found no imaginary mode at its own wavevectors."]}, "run_times": {"this_property": ["Drawing of randomly displaced supercells: 2 s on 4 vCPUs (AMD EPYC).", "r²SCAN+U single point, 146 runs (spin-polarised): from 9 s (30 atoms, 24 k-points) to 75 s (50 atoms, 50 k-points) on 16 vCPUs (AMD EPYC), summing to 50 min.", "PBEsol+U single point, 2 runs (10 atoms, spin-polarised): 9 s (98 k-points) and 28 s (432 k-points) on 4 vCPUs (AMD EPYC).", "PBEsol+U relaxation (10 atoms, 98 k-points, spin-polarised, 5 steps): 14 s on 4 vCPUs (AMD EPYC).", "PBEsol+U single point with band energies (10 atoms, 432 k-points, bands at 92 k-points, spin-polarised): 12 s on 16 vCPUs (AMD EPYC).", "PBEsol+U single point with band energies, 2 runs (10 atoms, 432 k-points, spin-polarised): 28 s (bands at 30 k-points) and 33 s (bands at 68 k-points) on 4 vCPUs (AMD EPYC).", "PBEsol+U DFPT permittivity and Born charges with their ground state (10 atoms, 162 k-points, further k-points of its own for the field's response, spin-polarised): 24 s on 16 vCPUs (AMD EPYC).", "phono3py and FourPhonon, phonon Boltzmann transport with three-phonon scattering and randomly sampled four-phonon processes, after a fit of force constants to given forces (10 atoms, 1,089 three-phonon q-points): 4.8 min on 16 vCPUs (AMD EPYC).", "Together these used 15 vCPU-hours."]}}